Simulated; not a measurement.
{"formula": "Fe2MnSn", "space_group": "I4mm", "property": "plasma frequency and Fermi velocity", "method": {"name": "r²SCAN", "program": "The DFT code and BoltzTraP2 26.3.1", "known_error": "In our tests on 28 metals, its plasma frequencies missed the measured ones by 13% in the median and were mostly too high, most of all in the magnets Fe and FeSn, at 1.7 and 2.6 times the measured."}, "notes": ["BoltzTraP2 interpolated the bands from 405 irreducible k-points. The sums over the Fermi surface are at 300 K, without spin–orbit coupling. The plasma frequency is Drude's, unscreened. All electrons are taken to have one mean free path λ, which isn't calculated. Correlations that make electrons heavier are left out.", "These are the figures of the magnetic order that is given, and can change much with that order.", "The remaining notes are on the crystal's structure and ground state.", "r²SCAN puts the magnetic metals Cr, Fe and Co too low in energy beside many of their compounds, so one that has been made can seem unstable, most of all where that element is among its competing phases. r²SCAN puts grey tin, the reference for Sn, about 0.1 eV per atom too far below white tin, the metal (against the real difference in Mehl et al., arXiv:2010.07168). So a metal's formation energy can be about 0.1 eV too high for each Sn atom, as our fit to measured intermetallics also finds, with a wide scatter. That changes its energy above the hull only where elemental Sn is a competing phase.", "r²SCAN can give a metal moments that are too large, or that the real one lacks, and can choose the wrong order."], "structure": {"cell": {"a": 3.893, "c": 7.733}, "sites": [["Fe", "4b", 0, 0.5, 0], ["Mn", "2a", 0, 0, 0.2447], ["Sn", "2a", 0, 0, 0.7509]], "relaxed_in": "r²SCAN", "starting_structure": "a calculated one from the Alexandria database"}, "values": {"plasma_frequency_eV": 1.66, "rms_fermi_velocity_1e5_m_per_s": 1.78, "resistivity_times_mean_free_path_1e-16_ohm_m2": 37.3, "lowest_plasma_frequency_eV": 1.58, "highest_plasma_frequency_eV": 1.69, "resistivity_times_mean_free_path_along_best_axis_1e-16_ohm_m2": 36.5, "resistivity_times_mean_free_path_along_worst_axis_1e-16_ohm_m2": 39.1}, "ground_state": {"method": "r²SCAN", "program": "dft", "energy_above_hull_meV_per_atom": 132, "magnetic_order": "antiferromagnetic"}, "notes_on_the_results": {"notes": ["The plasma frequency is 1.69 eV in the ab plane and 1.58 along c, with a root mean square of 1.66. On their own k-mesh, these sums have 0.49 states per eV and atom at the Fermi level.", "The resistivity times λ is 36.5 × 10⁻¹⁶ Ω m² in the ab plane and 39.1 along c, with a harmonic mean of 37.3.", "The remaining notes are on the crystal's structure and ground state.", "The crystal's structure is within 0.1 Å of space group I4/mmm.", "The crystal's relaxation began in space group Fm-3m with 4 atoms in the primitive cell, and didn't keep that symmetry."]}, "run_times": {"this_property": ["r²SCAN single point with band energies, 5 runs (8 atoms, 810 k-points, spin-polarised): from 13 s (bands at 72 k-points) to 31 s (bands at 320 k-points) on 16 vCPUs (AMD EPYC), summing to 1.7 min.", "BoltzTraP2, band interpolation and Boltzmann transport, 3 runs (8 atoms, 10 bands): from 4 s (72 irreducible k-points) to 5 s (405 irreducible k-points) on 4 vCPUs (Intel Xeon), summing to 13 s.", "Together these used 29 vCPU-minutes."]}}